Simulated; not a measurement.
{"material": "amorphous SiO₂/largely crystalline HfO₂ with an oxide layer of 50% Sc and 50% Y", "family": "dipole layers between amorphous silica and largely crystalline hafnia", "design": {"dopant": "Y", "codopant": "Sc", "share": 50}, "added_cations_1e14_per_cm2": {"Sc": 3.63, "Y": 3.63}, "method": "Learned potentials made this structure. NEP89 quenched the two films, and PET-MAD relaxed them, and then, with every mass set to 25 u, melted the middle of the stack at 5000 K, held it at 3200 K for 4.5 ps, cooled it to 1400 K in 9 ps and then to 100 K, and relaxed it. r²SCAN at 500 eV (PAW, Γ point, dipole correction) then relaxed it for up to 12 steps, towards 0.12 eV/Å. Atoms tagged 0 stayed where the potentials put them, and those tagged 2 moved as one body. The undoped stacks' and crystalline oxides' values were calculated beforehand in the DFT code, with the same PAW files. A threshold shift is the vacuum step of a blank, which is the same stack with a layer of HfO₂, less this stack's.", "check_against_measurements": "This method missed its check: for six elements, differences between mean shifts were 0.32 V off, where 0.25 was allowed and predicting no change gives 0.44. That supports a large change's direction, and not its size. The other quantities are unchecked. Measured with Sc alone, in other stacks: −0.05 V for a whole film of its oxide, with fixed charge taken out (Adachi et al., ECS Transactions 11(4), 157, 2007). Measured with Y alone, in other stacks: −0.14 V for 0.1 nm of its oxide, and −0.22 V for 0.7 nm (Zheng et al., IEEE Transactions on Electron Devices, 2022).", "limits": "There is no silicon channel, gate metal or fixed charge, and the layer was put at the interface by hand. The potentials have no explicit long-range electrostatics. PET-MAD's energies favour large dipoles more than r²SCAN's do, so it probably exaggerates differences between layers. The slab's free faces can set its gap. The melt's height is fixed by an assumed volume for each oxide, which the added thickness mostly repeats.", "note": "This is one small glass. Its step scatters from glass to glass by 0.6 to 1.2 V, depending on the layer, so only the mean of many is a prediction. A state's shares are as the DFT code divides it among the atoms, and another division would give other shares.", "zero_of_the_shifts": "The blank only adds HfO₂ to HfO₂, which should shift nothing, yet its vacuum step lies 0.26 ± 0.05 V from that of the stack with no layer, for an unknown cause. So the zero of these shifts is unsure by about that much, and those from the blank were mostly more negative than the measured ones.", "threshold_shift_of_all_cells_V": {"mean": -0.287, "standard_error": 0.081, "cells": 128, "mean_from_the_stack_with_no_layer": -0.023}, "r2SCAN": {"vacuum_step_hafnia_less_silica_eV": -1.499, "slab_gap_eV": 4.101, "highest_filled_state_shares": {"Si": 0.03, "O": 0.95, "Hf": 0.0, "Y": 0.01, "Sc": 0.0}, "lowest_empty_state_shares": {"Si": 0.0, "O": 0.4, "Hf": 0.6, "Y": 0.0, "Sc": 0.0}, "threshold_shift_V": 0.103, "largest_force_left_eV_per_angstrom": 0.472, "dopants": {"Sc": {"effective_coordination_number": 5.09, "oxygen_bond_angstrom": 2.083, "share_of_its_oxygens_on_Si": 0.32, "share_of_its_oxygens_on_Hf": 0.68}, "Y": {"effective_coordination_number": 5.69, "oxygen_bond_angstrom": 2.299, "share_of_its_oxygens_on_Si": 0.47, "share_of_its_oxygens_on_Hf": 0.47}}, "Si_O_Si_bridges": 42, "oxygens_on_one_Si": 12, "O_O_bonds": 0}, "structure_from_the_learned_potentials": {"cell_angstrom": [10.5, 10.5, 29.0], "elements": "Si O O Si O O O O O O O O O O Si O O O O Si O Si O Si O O O Si O O Si O Si Si O O O O O Si O O Si Si Si Si Si O O O O O O Si Si O O O Si Si Si Si O O O O O O Si Si O O O O Hf O O Hf Hf O O Hf O O O O O Hf Hf O O Hf Hf O O Hf O O O O O Hf O O O Hf Hf Hf O O Hf O O O Hf O O O O O O O O Hf O Hf Hf Hf Hf O O O O O O O O Hf Hf Hf Hf O O O O Y O Y O Sc O O O Y O O Sc O Y O Sc O O Sc", "tags": "10011111001101001000000010101101100110010001010000011001001111001111100122122122222111111222112121112121222112121222112211221121211122121222111111111111111111111111", "positions_angstrom": [[5.212, 5.151, 10.094], [6.033, 1.217, 6.496], [3.886, 8.082, 8.812], [3.027, 4.845, 11.896], [3.92, 1.291, 12.725], [10.141, 7.075, 11.587], [10.368, 0.664, 9.62], [5.658, 3.758, 10.754], [4.447, 2.524, 8.222], [1.002, 2.716, 5.459], [4.176, 4.944, 13.03], [9.568, 1.802, 11.779], [8.086, 0.843, 8.181], [1.571, 8.086, 10.08], [3.244, 1.565, 8.752], [6.092, 9.52, 8.028], [1.682, 5.719, 12.057], [9.304, 9.105, 8.23], [6.905, 5.936, 6.224], [1.547, 9.244, 6.063], [5.449, 5.414, 8.475], [9.769, 4.477, 8.691], [0.288, 3.91, 7.591], [2.596, 6.413, 6.186], [6.442, 0.484, 12.448], [10.462, 9.365, 5.783], [8.018, 10.232, 10.376], [6.982, 0.121, 7.198], [7.201, 8.472, 12.015], [3.591, 5.224, 10.421], [2.14, 1.703, 6.074], [9.831, 4.48, 12.121], [6.286, 7.177, 12.291], [4.805, 9.402, 8.999], [7.857, 9.764, 6.13], [8.943, 3.504, 9.786], [1.575, 8.384, 12.941], [8.753, 5.523, 8.001], [1.642, 5.239, 5.588], [2.704, 1.818, 11.831], [5.622, 3.816, 6.323], [9.032, 7.354, 6.167], [8.516, 5.862, 6.437], [7.062, 8.242, 16.4], [4.952, 2.414, 6.672], [0.032, 0.627, 11.253], [9.152, 8.893, 6.595], [4.192, 6.049, 6.166], [2.104, 0.169, 5.522], [2.278, 7.878, 5.481], [9.487, 4.816, 5.576], [2.92, 1.877, 10.247], [10.264, 9.578, 11.569], [5.515, 5.344, 6.839], [2.284, 7.912, 8.563], [5.384, 9.586, 10.503], [2.138, 6.531, 7.741], [2.01, 1.713, 7.71], [9.004, 10.427, 9.124], [0.758, 8.282, 11.548], [0.237, 5.607, 11.339], [8.945, 3.25, 11.422], [3.814, 0.082, 8.59], [1.738, 9.137, 7.666], [0.256, 5.243, 9.766], [0.488, 9.992, 15.918], [5.901, 6.433, 10.897], [2.41, 3.356, 12.172], [6.785, 9.884, 11.326], [0.465, 4.179, 6.001], [3.65, 2.209, 5.724], [6.989, 6.149, 13.352], [7.37, 10.047, 23.475], [2.123, 3.036, 23.492], [7.66, 8.108, 19.447], [2.123, 10.041, 23.48], [4.566, 6.533, 23.541], [2.274, 8.206, 19.385], [5.995, 3.036, 22.001], [9.81, 3.04, 23.538], [7.37, 3.044, 23.468], [0.75, 10.042, 22.008], [9.812, 6.544, 23.532], [5.949, 4.627, 17.753], [9.047, 4.995, 16.321], [6.163, 10.236, 19.867], [6.334, 2.963, 19.921], [5.178, 3.036, 16.371], [7.26, 4.718, 19.313], [2.122, 6.544, 23.491], [4.566, 3.031, 23.536], [0.752, 3.043, 22.017], [1.978, 4.911, 19.418], [3.402, 3.08, 15.647], [10.135, 4.791, 21.723], [4.797, 10.086, 18.346], [2.159, 8.289, 21.528], [0.915, 10.081, 19.762], [3.29, 4.51, 17.908], [3.393, 6.47, 19.433], [7.407, 8.291, 21.523], [10.085, 6.536, 17.218], [10.133, 8.292, 21.717], [0.947, 6.578, 19.957], [2.162, 4.794, 21.535], [8.665, 8.292, 23.105], [3.414, 1.284, 23.114], [7.522, 1.335, 19.255], [3.83, 8.343, 17.864], [7.408, 4.799, 21.519], [2.155, 1.178, 19.404], [4.566, 10.034, 23.539], [8.719, 9.826, 19.297], [9.812, 10.042, 23.531], [8.662, 1.291, 23.102], [7.406, 1.292, 21.517], [0.81, 1.322, 17.862], [0.95, 6.638, 15.736], [10.134, 1.295, 21.718], [4.879, 1.285, 21.717], [3.428, 10.0, 19.779], [6.194, 6.554, 19.788], [4.884, 4.788, 21.726], [3.414, 8.283, 23.114], [8.412, 2.601, 15.461], [4.576, 6.258, 17.755], [8.662, 4.791, 23.106], [10.263, 10.048, 17.876], [5.996, 10.037, 22.006], [1.395, 3.015, 19.91], [6.202, 1.296, 17.647], [3.104, 9.876, 15.083], [2.158, 1.296, 21.529], [4.882, 8.285, 21.723], [0.65, 4.842, 17.831], [7.372, 6.543, 23.485], [8.663, 8.071, 16.725], [0.753, 6.542, 22.014], [6.001, 6.538, 22.011], [3.418, 4.785, 23.119], [9.684, 3.08, 16.964], [8.782, 1.022, 17.46], [3.493, 1.131, 17.795], [3.714, 6.032, 15.943], [6.019, 4.139, 14.894], [5.603, 2.852, 12.713], [6.772, 9.485, 15.389], [2.083, 1.215, 15.942], [1.42, 0.889, 12.039], [7.413, 0.907, 15.903], [6.156, 6.932, 16.154], [8.637, 6.424, 18.928], [7.704, 3.324, 12.454], [8.176, 4.552, 14.303], [0.717, 8.207, 18.001], [0.794, 3.087, 15.78], [2.09, 4.689, 16.178], [8.607, 3.239, 18.794], [4.93, 10.022, 13.901], [5.041, 7.758, 13.246], [5.115, 6.037, 14.484], [6.48, 8.734, 17.881], [5.671, 1.515, 15.083], [1.564, 8.544, 14.913]]}, "structure_after_r2SCAN": {"cell_angstrom": [10.5, 10.5, 29.0], "elements": "Si O O Si O O O O O O O O O O Si O O O O Si O Si O Si O O O Si O O Si O Si Si O O O O O Si O O Si Si Si Si Si O O O O O O Si Si O O O Si Si Si Si O O O O O O Si Si O O O O Hf O O Hf Hf O O Hf O O O O O Hf Hf O O Hf Hf O O Hf O O O O O Hf O O O Hf Hf Hf O O Hf O O O Hf O O O O O O O O Hf O Hf Hf Hf Hf O O O O O O O O Hf Hf Hf Hf O O O O Y O Y O Sc O O O Y O O Sc O Y O Sc O O Sc", "tags": "10011111001101001000000010101101100110010001010000011001001111001111100122122122222111111222112121112121222112121222112211221121211122121222111111111111111111111111", "positions_angstrom": [[5.186, 5.241, 10.072], [6.033, 1.217, 6.496], [3.886, 8.082, 8.812], [3.008, 4.922, 11.836], [3.787, 1.216, 12.842], [10.154, 7.116, 11.598], [10.432, 0.67, 9.624], [5.476, 3.866, 10.831], [4.447, 2.524, 8.222], [1.002, 2.716, 5.459], [3.896, 5.08, 13.173], [9.472, 1.772, 11.734], [8.086, 0.843, 8.181], [1.527, 8.066, 10.014], [3.244, 1.565, 8.752], [6.092, 9.52, 8.028], [1.596, 5.634, 12.063], [9.304, 9.105, 8.23], [6.905, 5.936, 6.224], [1.547, 9.244, 6.063], [5.449, 5.414, 8.475], [9.769, 4.477, 8.691], [0.288, 3.91, 7.591], [2.596, 6.413, 6.186], [6.47, 0.624, 12.226], [10.462, 9.365, 5.783], [8.122, 10.231, 10.336], [6.982, 0.121, 7.198], [7.232, 8.577, 11.954], [3.583, 5.468, 10.433], [2.14, 1.703, 6.074], [9.766, 4.482, 12.069], [6.396, 7.208, 12.102], [4.805, 9.402, 8.999], [7.857, 9.764, 6.13], [8.952, 3.469, 9.734], [1.82, 8.372, 12.727], [8.753, 5.523, 8.001], [1.642, 5.239, 5.588], [2.704, 1.809, 11.816], [5.622, 3.816, 6.323], [9.032, 7.354, 6.167], [8.516, 5.862, 6.437], [7.632, 8.196, 15.796], [4.952, 2.414, 6.672], [0.021, 0.65, 11.271], [9.152, 8.893, 6.595], [4.192, 6.049, 6.166], [2.104, 0.169, 5.522], [2.278, 7.878, 5.481], [9.487, 4.816, 5.576], [2.881, 1.688, 10.254], [10.343, 9.6, 11.607], [5.515, 5.344, 6.839], [2.284, 7.912, 8.563], [5.407, 9.596, 10.488], [2.138, 6.531, 7.741], [2.01, 1.713, 7.71], [9.074, 10.458, 9.078], [0.809, 8.291, 11.496], [0.172, 5.622, 11.327], [8.893, 3.236, 11.369], [3.814, 0.082, 8.59], [1.738, 9.137, 7.666], [0.226, 5.271, 9.759], [0.777, 9.998, 15.169], [5.984, 6.54, 10.699], [2.581, 3.372, 11.997], [6.843, 9.953, 11.202], [0.465, 4.179, 6.001], [3.65, 2.209, 5.724], [7.133, 6.13, 13.037], [7.909, 9.954, 22.698], [2.661, 2.943, 22.716], [8.217, 8.094, 18.691], [2.662, 9.948, 22.704], [5.105, 6.44, 22.765], [2.883, 8.155, 18.599], [6.534, 2.943, 21.224], [10.349, 2.947, 22.762], [7.909, 2.95, 22.692], [1.289, 9.948, 21.232], [10.35, 6.45, 22.756], [6.657, 4.532, 17.117], [9.457, 4.829, 16.203], [6.697, 10.123, 19.164], [6.939, 2.904, 19.18], [5.362, 2.907, 16.26], [8.039, 4.593, 18.529], [2.661, 6.45, 22.714], [5.105, 2.938, 22.76], [1.291, 2.949, 21.241], [2.65, 4.716, 18.655], [3.702, 3.026, 15.172], [10.674, 4.698, 20.946], [5.347, 10.066, 17.662], [2.698, 8.196, 20.752], [1.45, 9.977, 18.968], [4.277, 4.102, 17.68], [3.911, 6.375, 18.867], [7.946, 8.197, 20.747], [10.782, 6.345, 16.887], [10.672, 8.199, 20.94], [1.443, 6.434, 18.963], [2.7, 4.7, 20.759], [9.204, 8.198, 22.329], [3.953, 1.19, 22.337], [8.12, 1.249, 18.583], [4.506, 8.22, 17.317], [7.947, 4.706, 20.743], [2.668, 1.123, 18.63], [5.104, 9.94, 22.762], [9.286, 9.783, 18.66], [10.35, 9.948, 22.755], [9.2, 1.198, 22.326], [7.944, 1.199, 20.74], [1.338, 1.274, 17.053], [1.232, 6.423, 15.088], [10.673, 1.201, 20.942], [5.418, 1.191, 20.941], [3.925, 9.962, 19.033], [6.745, 6.496, 19.02], [5.423, 4.694, 20.949], [3.953, 8.19, 22.338], [8.779, 2.606, 14.938], [5.268, 6.114, 17.414], [9.201, 4.698, 22.329], [10.745, 9.974, 17.128], [6.535, 9.944, 21.23], [1.854, 2.916, 19.167], [6.746, 1.252, 17.071], [3.502, 9.69, 14.962], [2.697, 1.203, 20.752], [5.421, 8.192, 20.947], [1.45, 4.62, 17.008], [7.911, 6.449, 22.708], [9.199, 8.035, 16.296], [1.292, 6.449, 21.237], [6.54, 6.444, 21.235], [3.956, 4.691, 22.342], [10.236, 2.892, 16.312], [9.274, 0.9, 16.736], [4.15, 1.262, 17.218], [4.068, 5.935, 15.785], [6.159, 4.055, 14.598], [5.594, 2.795, 12.75], [7.3, 9.398, 14.755], [2.434, 1.191, 15.002], [1.331, 1.064, 12.138], [7.768, 0.91, 15.247], [6.779, 6.823, 15.656], [9.263, 6.388, 18.435], [7.635, 3.358, 12.331], [8.257, 4.617, 14.188], [1.445, 8.19, 17.06], [1.095, 3.054, 14.868], [2.416, 4.675, 15.091], [9.302, 3.005, 18.254], [5.172, 9.892, 13.655], [5.132, 7.677, 13.062], [5.337, 5.992, 14.266], [7.013, 8.79, 17.19], [5.883, 1.384, 14.753], [1.902, 8.407, 14.694]]}, "run_times": ["melt and quench of 2 cells with the learned potential PET-MAD, 64 runs (164 atoms): 2,066 to 5,312 s each on 4 vCPUs (AMD EPYC, Intel Xeon).", "r²SCAN relaxation, 128 runs (164 atoms): 88 to 698 s each on 16 vCPUs (AMD EPYC, Intel Xeon).", "HSE06 single point, 4 runs (164 atoms): 453 to 908 s each on 16 vCPUs (AMD EPYC, Intel Xeon)."]}